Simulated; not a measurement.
{"formula": "KAgMg2Cl6", "space_group": "C2/c", "property": "Bader charges", "method": {"name": "r²SCAN+rVV10, with Bader's analysis of the density", "program": "our DFT code", "known_error": "In our tests on over 100 crystals, our DFT code's and VASP's mean charges of an element differed by 0.01 e in the median, and by about 0.3 e at most, in perchlorates, where our DFT code's match a calculation with all the electrons."}, "notes": ["Sites are numbered by element in the order of the structure's list, and are given only where an element's atoms differ by 0.05 e or more.", "A Bader charge is not an oxidation state: in a salt it's usually smaller, and in an alloy it also counts how the atoms share the space.", "Our own script averages the atoms' charges, and gives any maximum of the density on a bond between two like atoms of a non-metal or metalloid to those atoms.", "The remaining notes are on the crystal's structure and ground state.", "r²SCAN+rVV10 puts Cu's and Ag's filled d levels too high, so such a compound's gap is typically 1 to 2 eV too narrow, and can close."], "values": {"mean_charges_e": {"K": 0.86, "Ag": 0.6, "Mg": 1.72, "Cl": -0.82}, "charges_of_unlike_sites_e": {"Cl1": -0.76, "Cl2": -0.82, "Cl3": -0.88}, "mean_basin_volumes_Å3": {"K": 20.5, "Ag": 24.6, "Mg": 6.1, "Cl": 36.1}}, "structure": {"cell": {"a": 13.377, "b": 11.997, "c": 7.374, "beta": 109.84}, "sites": [["K", "4e", 0, 0.1258, 0.25], ["Ag", "4e", 0, 0.7716, 0.25], ["Mg", "8f", 0.1869, 0.429, 0.2147], ["Cl", "8f", 0.1357, 0.2561, 0.0714], ["Cl", "8f", 0.1291, 0.0676, 0.6635], ["Cl", "8f", 0.1215, 0.4294, 0.4792]], "relaxed_in": "r²SCAN+rVV10", "starting_structure": "a calculated one from the Alexandria database"}, "ground_state": {"method": "r²SCAN+rVV10", "program": "our DFT code", "energy_above_hull_meV_per_atom": 108, "magnetic_order": "none"}, "run_times": {"this_property": ["Our DFT code, r²SCAN+rVV10 single point with Bader charges (20 atoms, 75 k-points): 25 s on 16 vCPUs (Intel Xeon)."]}}